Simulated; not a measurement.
{"formula": "Ca3MgIn2", "space_group": "Cmmm", "property": "Bader charges", "method": {"name": "r²SCAN, with Bader's analysis of the density", "program": "our DFT code", "known_error": "In our tests on over 100 crystals, our DFT code's and VASP's mean charges of an element differed by 0.01 e in the median, and by about 0.3 e at most, in perchlorates, where our DFT code's match a calculation with all the electrons."}, "notes": ["A Bader charge is not an oxidation state: in a salt it's usually smaller, and in an alloy it also counts how the atoms share the space.", "Our own script averages the atoms' charges, and gives any maximum of the density on a bond between two like atoms of a non-metal or metalloid to those atoms.", "Electrons between the atoms, as in an electride, count as an atom's unless the density has a maximum there."], "structure": {"cell": {"a": 5.454, "b": 16.427, "c": 3.881}, "sites": [["Ca", "2a", 0, 0, 0], ["Ca", "4i", 0, 0.3272, 0], ["Mg", "2c", 0.5, 0, 0.5], ["In", "4j", 0, 0.159, 0.5]], "relaxed_in": "r²SCAN", "starting_structure": "a calculated one from the Alexandria database"}, "values": {"mean_charges_e": {"Ca": 1.28, "Mg": -0.48, "In": -1.68}, "mean_basin_volumes_Å3": {"Ca": 16.3, "Mg": 32.7, "In": 46.1}}, "ground_state": {"method": "r²SCAN", "program": "our DFT code", "energy_above_hull_meV_per_atom": 14, "magnetic_order": "none"}, "run_times": {"this_property": ["Our DFT code, r²SCAN single point with Bader charges (6 atoms, 486 k-points): 17 s on 4 vCPUs (AMD EPYC)."]}}